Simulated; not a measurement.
{"film": "amorphous In–Ga–Zn oxide (In:Ga:Zn = 1:3:2)", "defect": "one H in an oxygen vacancy", "method": "Plane-wave PAW DFT in VASP 6.6.1, with the potentials In_d, Ga_d_GW, Zn, O and H, at 450 eV, in a periodic amorphous cell of about 72 metal atoms, made self-consistent at the one k-point (¼, ¼, ¼). Each run begins with a rough one in PBEsol, which in a charged cell gives a BRMIX warning, as it starts from neutral atoms. Every run is a single point at a structure that r²SCAN relaxed in our DFT code, in a cell that a learned potential had quenched. A defect's structure is a minimum from a search about one site. It needn't be the lowest there, nor its charge the stable one. The cell has one defect for about 100 O, and a uniform background cancels any charge. Its O are matched to the perfect film's by the least movement, which also names any vacant site, and a distance from the defect is from the nearest of that site and its H. r²SCAN and LAK are meta-GGAs, and HSE06 is a screened hybrid. A shift is a core electron's binding energy, as XPS sees it, less its element's mean in the perfect cell. An initial-state shift has no hole, and is that of the depth of r²SCAN's 1s level, for the metals too. A shift with the hole comes from the cost in total energy of taking an electron from one atom's O 1s, In 3d, Ga 2p or Zn 2p shell and out of the cell, while the valence electrons relax, without spin, and the atoms and the other core electrons are held. That cost less the 1s level's depth is set against its mean over eight O, or two atoms of that metal, drawn at random from the perfect cell, and the difference is added to the initial-state shift. A defect's cell is aligned with the perfect one on the levels of the half of the atoms that lie furthest from the defect. The atoms described are any hydroxyl's O, the nearest metal to any H on metal and, where electrons are trapped, the nearby metal or pair of metals whose spheres gain most s electrons in r²SCAN. Beside an H, those must also match the metals that hold the electrons in our DFT code. If that leaves no O or no metal, the most changed one is added, which is that within 4 Å whose 1s level the defect moves most, up or down. In, Ga and Zn count as bonded to O within 2.65, 2.35 and 2.5 Å, and to H within 2.45, 2.2 and 2.25, and H to O within 1.3.", "film's_making": "The film is modelled by 8 cubic, periodic and stoichiometric cells of 168 atoms, with no surface and no hydrogen of their own. A learned potential cooled each from a melt, at 10 K/ps from 1,900 to 700 K, at no pressure. r²SCAN relaxed the cells to zero pressure, though a cube keeps a shear stress of about 1 GPa, and aged them: it put a vacancy (neutral, and +2) or a proton at each O, or a hydride beside each metal atom, relaxed, undid that and relaxed again, and kept any form that was over 0.04 eV lower with no O–O or metal–metal bond. A wider search can still find lower ones. A sputtered or ALD film isn't made so, and its structure may differ.", "known_errors": "An initial-state shift can have the wrong sign beside a defect: in our first 450 or so defects, r²SCAN's hole added 0.4 to 1.0 eV at a hydroxyl, and took 0.3 to 1.0 eV from a metal with trapped electrons, 0.2 ± 0.1 from a hydride's metal and 0.1 ± 0.2 from an O beside a vacancy. Beside a charged defect that was alone, with no free carriers, the shifts would be roughly 0.2 eV higher for each positive charge and lower for each negative one, which can be 100% of them, and that isn't added. The few drawn atoms leave the zero of the shifts with a hole unsure by about 0.04 eV, or 8% of a shift of 0.5 eV. In five defects' cells, a cutoff of 600 eV or four k-points moved r²SCAN's shifts by at most 0.01 eV, or 2% of their mean size. Between gases, such shifts were within about 5% of those of PySCF with all electrons, though each metal had only two or three gases. No larger cell was tried, and no second code has repeated a film.", "lab_check": "Against hydroxyls' measured O 1s shifts in eight crystalline hydroxides and oxyhydroxides, r²SCAN's were 14% (0.16 eV) off on average, mostly too small, which passes our bar of 25%. LAK's and HSE06's were 12% off. In amorphous InGaZnO₄, ZnGa₂O₄ and ZnAl₂O₄, seven separations of O 1s from a metal's line, less the same in that metal's own oxide, were 92% (0.23 eV) off in r²SCAN, which misses that bar, though the sources themselves scatter by 0.1 to 0.3 eV. The shifts of metal–metal bonds in GaSe and InSe had the right sign and were 33% too small, but are too few for a test. No shift at a vacancy or a hydride was checked.", "series": "XPS shifts: single H atoms in oxygen vacancies in amorphous In–Ga–Zn oxide (In:Ga:Zn = 1:3:2)", "cell": {"name": "cell 7, site 80", "atoms_with_no_defect": "In12 Ga36 Zn24 O96", "side_Å": 12.93, "film's_density_g/cm³": 5.48}, "charge": "−1", "hydrogen_is": "H on metal", "metals_about_the_vacant_site_in_the_perfect_film": "In2Ga", "atoms_within_4_Å_of_the_defect_or_described_below,_by_their_numbers_in_this_cell,_xyz_in_Å": "the vacant site: -0.65 -0.55 -1.68; H 167: 0.00 0.00 0.00; In 8: -0.62 -1.70 -2.55; Ga 16: -0.61 -1.40 0.43; In 6: -0.85 1.15 -2.12; Zn 54: -0.85 2.05 0.82; O 114: -0.27 -1.24 2.23; O 104: 0.13 -2.81 -0.60; O 132: 2.47 0.44 -0.91; O 105: 0.46 2.58 -0.73; O 136: -2.42 -1.59 0.15; O 124: -1.96 0.95 1.97; O 142: 0.84 1.37 -3.40; O 85: -2.19 1.90 -0.68; O 78: 1.34 -1.77 -3.62; O 98: -1.71 -3.39 -2.95; Ga 36: 2.28 2.29 -0.69; O 99: -2.19 1.50 -3.84; O 123: -1.04 -0.87 -5.01; Zn 59: 0.64 0.01 -4.76; Zn 60: 2.66 -0.72 -2.57; Ga 13: 1.44 -1.53 2.80; Ga 35: -2.66 -0.12 -4.53; O 152: -3.66 -1.28 -3.47; Ga 33: 3.53 -0.63 0.11; O 76: 2.95 -1.40 1.73; In 9: -3.61 -0.06 1.13; Ga 44: -4.55 -1.38 -1.88", "about_this_form": ["Its H is bonded as at charge +1, and metals nearby trap the two further electrons. Except in Ga-rich films with no In, such forms nearly always lie over their site's form at +1 in HSE06, even with the Fermi level at the conduction edge."], "atoms": [{"line": "O 1s of atom 123", "is": "the most changed O within 4 Å", "neighbours_(and_how_many_O_each_metal_has)": "Ga at 1.85 Å (4 O), Zn at 1.90 Å (4 O), Zn at 1.92 Å (4 O), In at 2.63 Å (4 O)", "from_the_defect_Å": 3.37, "in_the_perfect_film": "Ga at 1.86 Å (4 O), Zn at 1.95 Å (4 O), Zn at 1.97 Å (4 O), In at 2.32 Å (6 O)", "moved_from_there_Å": 0.29, "initial-state_shift_in_r²SCAN_eV": 0.01, "of_which_the_change_from_the_perfect_film_eV": -0.46, "shift_with_the_hole_eV": {"r²SCAN": -0.08, "LAK": -0.11, "HSE06": -0.13}}, {"line": "Ga 2p of atom 16", "is": "the nearest metal to an H on metal", "neighbours": "O at 1.84, 1.84 and 1.90 Å; H at 1.58 Å; nearest metal In at 3.00 Å", "from_the_defect_Å": 1.58, "in_the_perfect_film": "O at 1.82, 1.82, 1.87 and 1.90 Å; nearest metal In at 2.98 Å", "moved_from_there_Å": 0.47, "initial-state_shift_in_r²SCAN_eV": -0.13, "of_which_the_change_from_the_perfect_film_eV": 0.23, "shift_with_the_hole_eV": {"r²SCAN": -0.38, "LAK": -0.38, "HSE06": -0.43}}, {"line": "In 3d of atom 8", "is": "a metal with a share of the trapped electrons", "neighbours": "O at 2.05, 2.23, 2.37 and 2.63 Å; nearest metal In at 2.90 Å", "from_the_defect_Å": 1.44, "in_the_perfect_film": "O at 2.05, 2.07, 2.15, 2.26, 2.32 and 2.39 Å; nearest metal Ga at 2.98 Å", "moved_from_there_Å": 0.67, "s_electrons_gained_in_r²SCAN": 0.19, "initial-state_shift_in_r²SCAN_eV": 0.23, "of_which_the_change_from_the_perfect_film_eV": 0.31, "shift_with_the_hole_eV": {"r²SCAN": -0.37, "LAK": -0.34, "HSE06": -0.41}}, {"line": "In 3d of atom 6", "is": "a metal with a share of the trapped electrons", "neighbours": "O at 2.10, 2.13, 2.21 and 2.39 Å; nearest metal In at 2.90 Å", "from_the_defect_Å": 1.77, "in_the_perfect_film": "O at 2.07, 2.07, 2.09, 2.15 and 2.23 Å; nearest metal Zn at 3.08 Å", "moved_from_there_Å": 0.33, "s_electrons_gained_in_r²SCAN": 0.07, "initial-state_shift_in_r²SCAN_eV": 0.23, "of_which_the_change_from_the_perfect_film_eV": 0.42, "shift_with_the_hole_eV": {"r²SCAN": -0.31, "LAK": -0.32, "HSE06": -0.34}}], "other_atoms_within_4_Å": {"columns": "the atom (and its neighbours), its distance from the defect in Å, its initial-state shift in r²SCAN, and the change in that from the perfect film, in eV", "rows": ["Zn 54 (4 O) 2.37 0.11 0.10", "O 114 (InGa2, was Ga2) 2.57 -0.15 0.21", "O 104 (InGa2) 2.62 0.00 0.00", "O 132 (Ga2Zn) 2.67 -0.14 0.10", "O 105 (In2GaZn) 2.72 -0.03 -0.12", "O 136 (In2Ga) 2.75 -0.38 0.20", "O 124 (InGaZn) 2.93 -0.24 0.08", "O 142 (InGaZn) 2.97 -0.17 -0.12", "O 85 (InGaZn) 2.98 -0.39 0.07", "O 78 (InGaZn2) 3.03 0.18 -0.07", "O 98 (InGaZn) 3.29 -0.53 0.04", "Ga 36 (4 O) 3.31 0.08 0.07", "O 99 (InGa2) 3.35 -0.19 -0.22", "Zn 59 (4 O) 3.39 -0.17 -0.14", "Zn 60 (4 O) 3.43 -0.14 0.11", "Ga 13 (4 O) 3.50 0.09 0.15", "Ga 35 (4 O) 3.52 -0.18 -0.12", "O 152 (Ga2Zn) 3.58 0.08 0.03", "Ga 33 (4 O) 3.58 0.14 0.19", "O 76 (Ga3) 3.69 0.88 0.33", "In 9 (5 O) 3.78 -0.32 0.13", "Ga 44 (4 O) 4.00 -0.29 0.10"]}, "initial-state_shifts_in_r²SCAN_of_the_cell's_95_O": {"mean_change_from_the_perfect_film_of_the_14_within_4_Å_eV": 0.01, "greatest_eV": {"here": 1.0, "at_the_same_sites_in_the_perfect_film": 0.91}, "number_over_+0.8_eV": {"here": 2, "at_the_same_sites_in_the_perfect_film": 1}}, "rough_addition_to_the_shifts_beside_the_defect_if_it_were_alone,_with_no_background_or_free_carriers,_as_a_point_charge_in_the_film's_calculated_static_permittivity_eV": -0.23, "mean_seconds_for_one_hole_on_16_vCPUs,_with_the_last_two_starting_from_r²SCAN's_orbitals": {"the start in PBEsol": 259, "r²SCAN": 383, "LAK": 436, "HSE06": 2596}, "run_times": ["r²SCAN ground state, with core levels and field gradients, in VASP, 2 runs (168 atoms): 778 to 838 s each on 16 vCPUs (Intel Xeon).", "single points with a core hole in r²SCAN, then LAK, then HSE06, in VASP, 4 runs (168 atoms): 3,348 to 3,974 s each on 16 vCPUs (AMD EPYC, Intel Xeon).", "LAK ground state, with core levels and field gradients, in VASP (168 atoms): 1,578 s on 16 vCPUs (Intel Xeon).", "HSE06 ground state, with core levels and field gradients, in VASP (168 atoms): 2,868 s on 16 vCPUs (Intel Xeon)."]}